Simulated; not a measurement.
{"formula": "Y3Al2Si4", "space_group": "C2/m", "property": "Bader charges", "method": {"name": "r²SCAN, with Bader's analysis of the density", "program": "our DFT code", "known_error": "In our tests on over 100 crystals, our DFT code's and VASP's mean charges of an element differed by 0.01 e in the median, and by about 0.3 e at most, in perchlorates, where our DFT code's match a calculation with all the electrons."}, "notes": ["Sites are numbered by element in the order of the structure's list, and are given only where an element's atoms differ by 0.05 e or more.", "A Bader charge is not an oxidation state: in a salt it's usually smaller, and in an alloy it also counts how the atoms share the space.", "Our own script averages the atoms' charges, and gives any maximum of the density on a bond between two like atoms of a non-metal or metalloid to those atoms.", "Electrons between the atoms, as in an electride, count as an atom's unless the density has a maximum there."], "values": {"mean_charges_e": {"Y": 1.56, "Al": 1.16, "Si": -1.75}, "charges_of_unlike_sites_e": {"Si1": -2.06, "Si2": -1.44}, "mean_basin_volumes_Å3": {"Y": 16.1, "Al": 11.8, "Si": 26.4}}, "structure": {"cell": {"a": 10.712, "b": 4.159, "c": 8.17, "beta": 102.56}, "sites": [["Y", "2a", 0, 0, 0], ["Y", "4i", 0.3358, 0, 0.3291], ["Al", "4i", 0.387, 0, 0.7229], ["Si", "4i", 0.0597, 0, 0.3925], ["Si", "4i", 0.279, 0, 0.9506]], "relaxed_in": "r²SCAN", "starting_structure": "a calculated one from the Alexandria database"}, "ground_state": {"method": "r²SCAN", "program": "our DFT code", "energy_above_hull_meV_per_atom": 57, "magnetic_order": "none"}, "run_times": {"this_property": ["Our DFT code, r²SCAN single point with Bader charges (9 atoms, 480 k-points): 10 s on 16 vCPUs (AMD EPYC)."]}}